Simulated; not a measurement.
{"material": "amorphous Si₈₉Na₁₁ oxide", "family": "silicate glasses and oxynitrides", "design": {"base": "Si", "second": "Na", "second_percent": 11, "third": null, "third_percent": 0, "fourth": null, "fourth_percent": 0, "nitrogen": 0}, "nominal_atomic_percent": {"Na": 3.88, "O": 64.73, "Si": 31.39}, "method": "One cell of this glass, which learned potentials quenched from the melt and DFT then relaxed. One cell's values scatter about the glass's. Springs kept the hot anions from pairing. So fast a quench leaves more disorder than a real glass has, and the composition may really crystallise or unmix. VASP then calculated the cells in r²SCAN+rVV10 at one k-point, without spin. A cell counts as relaxed if no force is over 0.15 eV/Å. A learned potential proposes how the ions follow a strain or a field, and directions in which it slides are pinned. That can leave one cell's modulus a fifth too high. The moduli are Voigt's averages, an upper bound. Neighbours are counted within 1.32 times the cation's usual distance to its three nearest anions, and their means are over the cations. The mean bond length averages each kind of bond's median. The formation energy is from the elements' crystals and molecules, whose runs had their own cutoff and k-meshes, with no correction. The electrons' responses are plain r²SCAN's. The spectrum is of independent electrons on a finer mesh, with the empty bands raised by HSE06's shift. Tauc's line is fitted where α is 30,000 to 200,000 per cm, and no gap is given where it ends well below the cells' lowest transitions. The index is at 633 nm, from ε∞ in a finite field, with that spectrum's dispersion.", "check_against_measurements": {"summary": "Against measurements on dense films and bulk glasses of oxides and oxynitrides, this method's mean error, and its root-mean-square error in a change, were: density 1% low and 5% (45 cases); Young's modulus 18% low and 21% (29 cases); index 1% high and 3% (34 cases); dielectric constant κ 3% low and 37% (76 cases); Tauc gap 13% low and 23% (31 cases, and 1 with no value). Over amorphous materials of all sorts, they were 1% high and 2% for 50 bond lengths, and 1% high and 13% for 53 coordination numbers. No formation energy or thermal conductivity was compared.", "properties": {"density": {"bar": "met", "least_change_taken_as_resolved": "12%"}, "Young's modulus": {"bar": "missed, with an error in a change of 21% (23% among films), against a bar of 11% and 64% for predicting no change", "least_change_taken_as_resolved": "26%"}, "refractive index": {"bar": "missed, with an error in a change of 4.1% among films, against a bar of 3.5% and 19% for predicting no change", "least_change_taken_as_resolved": "7%"}, "dielectric constant κ": {"bar": "missed, with an error in a change of 37% (45% among films), against a bar of 15% and 90% for predicting no change", "least_change_taken_as_resolved": "45%"}, "Tauc gap": {"bar": "missed, with an error in a change of 23%, against a bar of 9% and 39% for predicting no change", "least_change_taken_as_resolved": "26%"}, "mean bond length": {"bar": "missed, with an error in a change of 2.7% among films, against a bar of 2% and 22% for predicting no change", "least_change_taken_as_resolved": "4%"}, "mean coordination number": {"bar": "missed, with an error in a change of 13% (15% among films), against a bar of 10% and 69% for predicting no change", "least_change_taken_as_resolved": "17%"}}}, "atoms_in_the_cell": {"Na": 4, "O": 64, "Si": 31}, "density_g_per_cm3": 2.238, "youngs_modulus_gpa": 68.405, "mean_coordination": 4.114, "mean_bond_length_angstrom": 1.735, "formation_energy_ev_per_atom": -2.903, "static_dielectric_constant": 4.299, "refractive_index": 1.463, "tauc_gap_ev": 7.122, "bulk_modulus_gpa": 47.424, "shear_modulus_gpa": 27.153, "electronic_dielectric_constant": 2.116, "hse06_gap_between_levels_at_gamma_ev": 5.174, "failures": [], "structure_from_the_learned_potential": {"cubic_cell_side_angstrom": 11.395, "positions_angstrom": {"Na": [[4.496, 0.46, 6.192], [5.075, 2.04, 8.834], [9.236, 0.673, 1.767], [1.946, 6.812, 0.445]], "O": [[3.352, 8.188, 5.304], [2.38, 0.335, 1.401], [2.631, 9.988, 3.485], [3.256, 7.487, 2.74], [4.023, 5.015, 2.096], [9.142, 1.966, 11.05], [2.735, 2.911, 1.05], [8.678, 7.486, 3.385], [4.697, 0.741, 4.019], [7.379, 0.333, 4.064], [1.344, 9.173, 0.393], [10.436, 4.629, 1.005], [0.616, 6.777, 7.779], [1.039, 7.911, 4.0], [3.003, 6.015, 6.827], [8.801, 9.924, 9.723], [0.833, 5.679, 5.461], [0.09, 6.13, 10.423], [1.464, 5.026, 1.868], [10.453, 8.293, 1.501], [6.12, 9.815, 9.961], [6.342, 1.576, 2.037], [5.207, 9.059, 0.939], [4.427, 5.967, 4.535], [1.638, 10.698, 9.468], [7.71, 8.261, 1.157], [9.835, 7.266, 8.833], [10.521, 2.558, 7.484], [10.276, 7.526, 5.369], [7.434, 11.29, 0.278], [6.485, 2.81, 4.333], [8.235, 9.357, 5.175], [10.459, 10.541, 0.217], [6.408, 9.343, 3.245], [8.309, 3.012, 6.164], [3.81, 0.336, 8.267], [9.018, 5.247, 10.221], [0.398, 1.657, 0.344], [5.366, 7.091, 6.742], [7.781, 6.817, 5.774], [5.82, 2.158, 6.837], [1.279, 4.196, 7.639], [10.64, 0.57, 9.554], [6.535, 2.262, 10.902], [2.538, 3.394, 3.648], [5.779, 6.92, 2.379], [7.356, 6.284, 8.308], [11.2, 9.107, 9.54], [8.868, 10.006, 2.739], [3.559, 9.411, 10.467], [2.625, 1.526, 10.323], [1.738, 7.802, 9.672], [7.497, 0.645, 9.213], [4.904, 0.178, 0.113], [11.009, 3.454, 10.093], [0.001, 3.243, 3.15], [0.322, 10.459, 2.454], [6.354, 4.696, 6.332], [10.853, 5.869, 3.32], [1.376, 1.001, 3.739], [9.478, 4.949, 7.62], [1.454, 1.551, 8.002], [8.214, 3.055, 8.808], [0.93, 2.634, 5.626]], "Si": [[6.074, 1.366, 3.681], [10.328, 10.39, 9.981], [0.046, 6.752, 4.558], [4.91, 9.986, 11.046], [6.265, 8.395, 1.927], [10.712, 1.903, 10.538], [11.326, 4.675, 2.353], [8.979, 8.47, 2.144], [2.049, 1.586, 0.416], [10.496, 4.88, 10.778], [7.879, 2.035, 9.978], [6.227, 1.013, 0.566], [8.731, 7.805, 4.988], [4.405, 6.332, 2.969], [0.71, 2.732, 7.221], [7.457, 10.688, 10.11], [11.378, 9.594, 1.146], [2.745, 4.042, 2.185], [2.443, 0.631, 8.933], [1.428, 5.669, 6.982], [4.034, 6.811, 5.886], [0.093, 7.389, 9.213], [6.664, 3.113, 5.941], [1.202, 2.564, 4.072], [1.958, 9.3, 10.223], [9.132, 3.372, 7.476], [8.893, 5.984, 8.746], [2.568, 8.43, 3.9], [6.715, 6.179, 6.807], [1.762, 11.163, 2.792], [7.664, 10.175, 3.878]]}}, "structure_relaxed_by_dft": {"cubic_cell_side_angstrom": 11.38, "positions_angstrom": {"Na": [[4.345, 0.54, 6.119], [5.177, 1.818, 8.839], [9.263, 0.689, 1.769], [1.99, 6.774, 0.387]], "O": [[3.316, 8.149, 5.294], [2.408, 0.302, 1.359], [2.651, 9.959, 3.463], [3.268, 7.456, 2.726], [4.056, 4.991, 2.089], [9.156, 1.961, 11.051], [2.756, 2.889, 1.074], [8.644, 7.504, 3.394], [4.591, 0.802, 3.941], [7.27, 0.332, 4.15], [1.34, 9.128, 0.404], [10.448, 4.596, 0.985], [0.63, 6.79, 7.741], [1.026, 7.906, 3.943], [3.017, 5.966, 6.823], [8.801, 9.892, 9.729], [0.857, 5.686, 5.422], [0.109, 6.115, 10.389], [1.483, 5.021, 1.862], [10.421, 8.313, 1.526], [6.121, 9.779, 9.973], [6.367, 1.557, 2.057], [5.168, 9.052, 0.961], [4.441, 5.955, 4.53], [1.603, 10.729, 9.529], [7.693, 8.302, 1.158], [9.829, 7.254, 8.803], [10.478, 2.545, 7.441], [10.271, 7.52, 5.354], [7.445, 11.27, 0.298], [6.418, 2.834, 4.324], [8.209, 9.348, 5.202], [10.473, 10.539, 0.209], [6.38, 9.337, 3.262], [8.241, 2.992, 6.159], [3.76, 0.269, 8.211], [9.015, 5.236, 10.205], [0.438, 1.65, 0.309], [5.357, 7.105, 6.733], [7.782, 6.801, 5.791], [5.736, 2.157, 6.81], [1.23, 4.201, 7.615], [10.603, 0.571, 9.516], [6.549, 2.265, 10.916], [2.55, 3.427, 3.672], [5.798, 6.91, 2.38], [7.331, 6.278, 8.32], [11.201, 9.092, 9.513], [8.829, 10.039, 2.776], [3.546, 9.424, 10.447], [2.691, 1.543, 10.298], [1.747, 7.802, 9.644], [7.483, 0.636, 9.23], [4.918, 0.185, 0.104], [11.003, 3.444, 10.046], [0.021, 3.235, 3.144], [0.343, 10.468, 2.453], [6.324, 4.704, 6.337], [10.827, 5.86, 3.294], [1.431, 1.013, 3.707], [9.437, 4.936, 7.595], [1.418, 1.569, 8.04], [8.2, 3.039, 8.804], [0.941, 2.593, 5.625]], "Si": [[6.01, 1.382, 3.684], [10.329, 10.375, 9.959], [0.044, 6.749, 4.523], [4.896, 9.97, 11.043], [6.248, 8.399, 1.935], [10.719, 1.896, 10.506], [11.325, 4.666, 2.339], [8.95, 8.501, 2.165], [2.09, 1.576, 0.4], [10.5, 4.865, 10.749], [7.887, 2.032, 9.989], [6.238, 1.011, 0.584], [8.718, 7.8, 5.001], [4.427, 6.311, 2.961], [0.687, 2.726, 7.212], [7.46, 10.653, 10.121], [11.374, 9.587, 1.159], [2.765, 4.036, 2.192], [2.434, 0.637, 8.927], [1.427, 5.664, 6.953], [4.027, 6.789, 5.88], [0.104, 7.379, 9.185], [6.598, 3.121, 5.935], [1.226, 2.564, 4.07], [1.945, 9.299, 10.22], [9.09, 3.358, 7.455], [8.876, 5.978, 8.734], [2.564, 8.402, 3.874], [6.697, 6.183, 6.814], [1.804, 11.149, 2.772], [7.619, 10.179, 3.922]]}}, "run_times": ["melt and quench on the learned potential PET-MAD-S 1.6 (with VASP's single points, to correct its pressure), 4 runs (99 to 102 atoms): 3,911 to 7,192 s each on 4 vCPUs (AMD EPYC, Intel Xeon).", "r²SCAN+rVV10 relaxation in VASP, 6 runs (99 to 102 atoms): 527 to 1,505 s each on 16 vCPUs (AMD EPYC, Intel Xeon).", "r²SCAN response to a field in VASP, 4 runs (99 to 102 atoms): 1,385 to 2,075 s each on 16 vCPUs (AMD EPYC).", "r²SCAN response to a field in VASP (again, by damped steps, as the Born charges had missed their sum rule), 3 runs (99 to 102 atoms): 953 to 2,280 s each on 16 vCPUs (AMD EPYC, Intel Xeon).", "r²SCAN+rVV10 force constants in VASP, 4 runs (99 to 102 atoms): 1,173 to 1,344 s each on 16 vCPUs (AMD EPYC, Intel Xeon).", "r²SCAN+rVV10 elastic constants in VASP, 6 runs (99 to 102 atoms): 1,652 to 2,419 s each on 16 vCPUs (AMD EPYC, Intel Xeon).", "HSE06 levels in VASP, 4 runs (99 to 102 atoms): 138 to 182 s each on 16 vCPUs (AMD EPYC, Intel Xeon).", "r²SCAN optical spectrum in VASP, 4 runs (99 to 102 atoms): 458 to 611 s each on 16 vCPUs (AMD EPYC, Intel Xeon).", "melt and quench on the learned potential PET-MAD-S 1.6, 2 runs (102 atoms): 3,162 to 3,331 s each on 4 vCPUs (Intel Xeon)."]}